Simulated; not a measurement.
{"step": "PF2O* → PF2* + O*", "face": "Ir(111)", "about": "Part of a network of reactions for the thermal atomic layer deposition of Ir on itself. The slab was cut from the crystal at rev-vdW-DF2's lattice (a = 3.859 Å), and is 11.1 Å thick, with its lowest 67% of atoms held. In rev-vdW-DF2's tests of this slab with Cl, CO and an adatom, a finer k-mesh than the energies' moved an energy of adsorption by up to 0.02 eV (1.0%), a wider cell (where the site was the same) by 0.05 eV (2.3%), and more held layers by 0.06 eV (2.9%), where the percentages are of those energies' mean size.", "method": "Plane-wave PAW DFT in our DFT code. rev-vdW-DF2 made the structures and vibrations, from starts that learned potentials proposed, and r²SCAN+rVV10, optB88-vdW and RPBE are single points on those structures. optB88-vdW is close kin to rev-vdW-DF2, so their agreement shows little, and RPBE has no dispersion, so it binds large fragments too weakly. A star marks what is adsorbed. Each fragment is alone in its cell on a clean face, where a film that grows is crowded and rough. Energies are electronic, with no zero-point energy unless they say so. The slab is Ir96, with its lowest 64 atoms held, in a cell of 1.03 nm² by 27.5 Å, with a dipole correction. Its k-mesh is 2×2 shifted for structures and 3×3 shifted for energies, which are extrapolated from a Gaussian smearing of 0.2 eV. Each energy had a search for lower electronic states. rev-vdW-DF2's also tested for a magnet, and the other methods have spin only where it found one. Wavenumbers are with the slab held still, so by the reduced mass the stretch of a bond to one of its atoms is too low, by up to about half where that atom is much the lighter. Reactants and products are each at their lowest found, and apart, from runs that aren't among those timed here. Atoms count as bonded within 1.22 times the sum of their covalent radii plus 0.1 Å, and hollows of different stacking aren't told apart.", "search": "The learned potential PET-MAD began 18 scans and 40 guesses with the bonds half made, and refined the lowest, which it also tried at 24 other places. Another learned potential climbed from 32 copies of the lowest tops. DFT tried 3 of the lowest paths, and a lower one may exist. Moves between sites and conformers are taken to be faster than the step. One calculator jumped between all these structures, which is the likely cause of any warning on its trajectory's energy.", "known_errors": ["Against 15 barriers of small molecules on Ru, Rh, Ir and NiAl, derived from measurements (three are those of functionals that match molecular beams, one of them RPBE), the mean absolute error was 0.41 eV (46% of the mean size) in rev-vdW-DF2, 0.50 (55%) in r²SCAN+rVV10, 0.35 (39%) in optB88-vdW and 0.16 (18%) in RPBE. On average rev-vdW-DF2 put the 7 from the gas 0.56 eV (77%) too low, the 5 splittings on the surface 0.29 eV (31%) too low and the 3 recombinations 0.28 eV (22%) too high. In rev-vdW-DF2, 29 differences between them of over 0.2 eV (0.87 on average) were 58% off, and 86% had the right sign. So rev-vdW-DF2 missed our pass mark (0.2 eV and 25%, with differences under 50% off and 85% right in sign). RPBE met it. Trends between faces are barely tested. No measured case had a halogen, a precursor or a large ligand, or was on Mo or a silicide.", "A random 162 steps were searched again on PET-MAD alone, about three times as hard and from another seed. In rev-vdW-DF2 its top was over 0.1 eV lower (about 14% of a typical barrier) in 24, and that much higher in 11. Only 10 of the lower ones were converged saddles that lead to the products, and those were at most 0.5 eV lower.", "As a test of the program alone, VASP made r²SCAN+rVV10 single points on the same structures for 1099 steps of smaller fragments without spin. Its barriers differed from our DFT code's by a mean 0.004 eV (0.6% of their mean size), and by at most 0.03."], "outcome": "The top is a saddle that was converged on DFT's forces, with a negative curvature along its mode. DFT relaxations from its two sides gave the structures before and after it. Those could stop at 0.05 eV/Å, so either may be a shelf and no true minimum.", "top_above_the_reactants_eV": {"rev-vdW-DF2": 1.79, "r²SCAN+rVV10": 1.92, "optB88-vdW": 1.87, "RPBE": 1.95, "range": "0.16 eV, 8% of their mean size (0.13 eV without RPBE)"}, "reaction_energy_eV": {"rev-vdW-DF2": 0.44, "r²SCAN+rVV10": 0.48, "optB88-vdW": 0.51, "RPBE": 0.54, "range": "0.10 eV, 20% of their mean size (0.07 eV without RPBE)", "signs": "agree"}, "rates": {"about": "By transition-state theory, at kT/h over the highest in free energy of the top and the two sides, with no tunnelling, diffusion or count of equivalent paths. Where two fragments meet, a constant is per site, and is to be multiplied by both coverages. The adsorbate's atoms vibrate harmonically on a rigid slab, with imaginary modes and those under 50 cm⁻¹ raised to that, which understates the entropy of what is loosely bound.", "°C": [200, 300, 400], "forward": {"rev-vdW-DF2_zero_point_change_to_the_top_eV": -0.06, "rev-vdW-DF2_prefactor_over_the_top_at_300_°C_per_s": "4.9e+12", "log10_rate_constant_per_s": {"rev-vdW-DF2": [-5.8, -2.5, -0.2], "r²SCAN+rVV10": [-7.2, -3.7, -1.2], "optB88-vdW": [-6.7, -3.2, -0.8], "RPBE": [-7.5, -3.9, -1.4], "range": [1.7, 1.4, 1.2], "range_without_RPBE": [1.4, 1.2, 1.0]}}, "backward": {"rev-vdW-DF2_zero_point_change_to_the_top_eV": -0.03, "rev-vdW-DF2_prefactor_over_the_top_at_300_°C_per_s": "7.7e+12", "log10_rate_constant_per_s": {"rev-vdW-DF2": [-1.3, 1.2, 3.0], "r²SCAN+rVV10": [-2.2, 0.5, 2.3], "optB88-vdW": [-1.3, 1.2, 2.9], "RPBE": [-1.8, 0.8, 2.6], "range": [0.9, 0.7, 0.7], "range_without_RPBE": [0.9, 0.7, 0.7]}}}, "in_rev-vdW-DF2": {"apart": {"PF2O*": "O to 1 Ir; P to 2 Ir", "PF2*": "P to 2 Ir", "O*": "O to 3 Ir"}, "along_the_path": {"before": {"eV_against_the_top_on_the_structures_mesh": -1.76, "parting_O1–P2_Å": 1.55, "bonded": "O to 1 Ir; P to 2 Ir"}, "top": {"eV_against_the_top_on_the_structures_mesh": 0.0, "parting_O1–P2_Å": 2.06, "bonded": "O to 3 Ir; P to 2 Ir"}, "after": {"eV_against_the_top_on_the_structures_mesh": -0.83, "parting_O1–P2_Å": 2.82, "bonded": "O to 3 Ir; P to 3 Ir"}}, "at_the_top": {"bonds_to_the_slab_Å": {"O1–Ir(s)": [2.11, 2.17, 2.25], "P2–Ir(s)": [2.21, 2.37]}, "own_bonds_Å": {"O1–P2": 2.06, "P2–F3": 1.58, "P2–F4": 1.59}, "bader_charge_e": -0.45, "bader_charges_e": {"O1": -0.85, "P2": 1.96, "F3": -0.78, "F4": -0.78}, "work_function_eV": {"clean": 5.75, "with_it": 5.78}, "d_band_centre_of_the_bonded_atoms_when_clean_eV": -2.13, "largest_move_of_a_slab_atom_Å": 0.16, "wavenumbers_cm-1": "354i 65 115 148 221 244 255 327 435 452 781 823", "structure_Å": "O1 0.00 0.00 1.49; P2 1.38 -1.46 1.92; F3 1.84 -0.47 3.07; F4 0.99 -2.61 2.95; Ir(s) 1.27 0.83 0.02; Ir(s) -1.52 0.79 0.03; Ir(s) -0.15 -1.69 0.13; Ir(s) 2.67 -1.62 0.13"}}, "run_times": ["a search for a fragment's poses with the learned potential PET-MAD (100 atoms): 837 s on 16 vCPUs (AMD EPYC).", "a search for a step's saddles with the learned potential PET-MAD (100 atoms): 2,105 s on 16 vCPUs (AMD EPYC).", "rev-vdW-DF2 search for a saddle and its ends in our DFT code, with the learned potential PET-MAD choosing the steps (100 atoms): 1,386 s on 16 vCPUs (AMD EPYC).", "rev-vdW-DF2 relaxation of a slab in our DFT code (96 atoms): 58 s on 16 vCPUs (AMD EPYC).", "rev-vdW-DF2 single point on a slab in our DFT code, with a search for lower electronic states, 3 runs (96 to 100 atoms): 30 to 461 s each on 16 vCPUs (AMD EPYC).", "r²SCAN+rVV10 single point on a slab in our DFT code, with a search for lower electronic states, 2 runs (96 to 100 atoms): 206 to 368 s each on 16 vCPUs (AMD EPYC).", "optB88-vdW single point on a slab in our DFT code, with a search for lower electronic states, 2 runs (96 to 100 atoms): 52 to 61 s each on 16 vCPUs (AMD EPYC).", "RPBE single point on a slab in our DFT code, with a search for lower electronic states, 2 runs (96 to 100 atoms): 39 to 63 s each on 16 vCPUs (AMD EPYC).", "searches for saddles and their ends with a learned potential, and not DFT (100 atoms): 18 s on one shared H100.", "rev-vdW-DF2 force constants of an adsorbate by finite differences in our DFT code (100 atoms): 588 s on 16 vCPUs (AMD EPYC)."]}